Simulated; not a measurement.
{"formula": "Cs3Ac(PO4)2", "space_group": "P2_1/m", "property": "relaxed structure and formation energy", "method": {"name": "r²SCAN", "program": "dft", "known_error": "On oxides and halides in our tests, it missed measured formation enthalpies by 0.07 eV per atom and volumes by 1% on average."}, "notes": ["A learned potential took the relaxation's first steps, and DFT finished it. No distortion of lower symmetry was looked for, except any that an order of spins or orbitals brings, so the crystal may be unstable against one.", "The values with spin–orbit coupling rest on a further run, with no atom moved. All the others leave it out.", "The hull is built from a list of measured and predicted phases of these elements, in the same method. Most of those were relaxed by a learned potential and then loosely by DFT, which in a few left the potential's cell as it was.", "A label such as Cs1 counts that element's sites, in the structure's order.", "The formation energy is relative to bcc Cs, fcc Ac, black P (measured enthalpies usually start from red P or else from white P, which lies higher) and O₂ molecules.", "Our list of phases has no other structure of this formula, so none was compared.", "Actinium has no stable isotope, so this crystal is radioactive.", "The gap in r²SCAN is typically 20 to 30% too narrow, by our tests."], "structure": {"cell": {"a": 8.227, "b": 5.981, "c": 10.183, "beta": 90.5}, "sites": [["Cs", "2e", 0.0012, 0.25, 0.3075], ["Cs", "2e", 0.135, 0.25, 0.9101], ["Cs", "2e", 0.7124, 0.25, 0.5804], ["Ac", "2e", 0.4972, 0.25, 0.2085], ["P", "2e", 0.2831, 0.25, 0.5913], ["P", "2e", 0.6813, 0.25, 0.9271], ["O", "2e", 0.0968, 0.25, 0.5948], ["O", "2e", 0.3439, 0.25, 0.4472], ["O", "2e", 0.4959, 0.25, 0.948], ["O", "2e", 0.7623, 0.25, 0.0655], ["O", "4f", 0.2675, 0.5378, 0.1496], ["O", "4f", 0.3489, 0.0393, 0.6641]], "relaxed_in": "r²SCAN", "before_relaxation": {"source": "a guess, made by putting other elements into another crystal's structure, and relaxing or resizing it with learned potentials", "space_group": "P2_1/m", "cell": {"a": 8.211, "b": 5.986, "c": 10.146, "beta": 90.56}, "sites": [["Cs", "2e", 0.004, 0.25, 0.3036], ["Cs", "2e", 0.1373, 0.25, 0.9109], ["Cs", "2e", 0.716, 0.25, 0.5811], ["Ac", "2e", 0.5009, 0.25, 0.21], ["P", "2e", 0.2848, 0.25, 0.5916], ["P", "2e", 0.6807, 0.25, 0.9274], ["O", "2e", 0.0981, 0.25, 0.5925], ["O", "2e", 0.3488, 0.25, 0.4482], ["O", "2e", 0.4959, 0.25, 0.9525], ["O", "2e", 0.765, 0.25, 0.0653], ["O", "4f", 0.2708, 0.5374, 0.1498], ["O", "4f", 0.349, 0.0399, 0.666]]}}, "values": {"formation_energy_eV_per_atom": -2.796, "energy_above_hull_meV_per_atom": 0, "cohesive_energy_eV_per_atom": 5.3, "band_gap_eV": 5.75, "gap_is_direct": false, "least_direct_gap_eV": 5.82, "density_g_per_cm3": 5.41, "volume_Å3_per_atom": 17.89, "magnetic_order": "none", "formation_energy_with_spin_orbit_eV_per_atom": -2.794, "band_gap_with_spin_orbit_eV": 5.75, "least_direct_gap_with_spin_orbit_eV": 5.82, "dimensions_of_bonding": 3, "is_polar": false, "nearest_neighbours_Å": {"P–O": 1.53, "Ac–O": 2.5, "Cs–O": 2.99}, "neighbours": {"Cs1": "9 O at 3.02 to 3.37 Å", "Cs2": "11 O at 2.99 to 3.59 Å", "Cs3": "10 O at 3.03 to 3.36 Å [2 more O at 3.83 Å]", "Ac": "7 O at 2.50 to 2.75 Å [2 more O at 3.39 Å]", "P1 and P2": "4 O at 1.53 to 1.56 Å", "O1": "1 P at 1.53 Å and 5 Cs at 3.02 to 3.26 Å", "O2, O4, O5 and O6": "1 P at 1.55 to 1.56 Å, 1 Ac at 2.50 to 2.75 Å and 4 Cs at 3.03 to 3.59 Å", "O3": "1 P at 1.54 Å, 1 Ac at 2.65 Å and 1 Cs at 2.99 Å"}, "shortest_distances_of_other_pairs_Å": {"Cs–P": 3.46, "Cs–Cs": 3.67}, "lowest_mixture_of_other_formulas": [{"formula": "Cs3PO4", "space_group": "Pnma", "share_of_atoms": 0.571, "formation_energy_eV_per_atom": -2.348, "structure_is_from": "the Materials Project"}, {"formula": "AcPO4", "space_group": "P2_1/c", "share_of_atoms": 0.429, "formation_energy_eV_per_atom": -3.333, "structure_is_by_analogy": true}], "energy_above_that_mixture_meV_per_atom": -26}, "notes_on_the_results": {"notes": ["Through its 7 O, Ac shares an edge with 1 P, and corners with 5 P. Through its 4 O, P1 shares corners with 3 Ac. Through its 4 O, P2 shares an edge with 1 Ac, and corners with 2 Ac. That count leaves out Cs.", "The relaxed crystal is itself among the listed phases, one built by analogy with a form of K₃LaP₂O₈.", "No moments survive from a start with parallel spins.", "The band gap is indirect, from the zone-boundary point k = (0.5, 0, −0.5) to Γ. The least direct gap lies at Γ. Here k is in the reciprocal axes of the conventional cell."]}, "run_times": {"relaxation_and_ground_state": ["The learned potential PET-MAD, first guess at the structure, which DFT may not use (28 atoms): 13 s on 4 vCPUs (Intel Xeon).", "r²SCAN single point, 2 runs (28 atoms): 29 s (80 k-points) and 35 s (24 k-points, spin-polarised) on 16 vCPUs.", "r²SCAN single point (28 atoms, 12 k-points): 22 s on 4 vCPUs (Intel Xeon).", "r²SCAN relaxation (28 atoms, 24 k-points, 8 steps): 77 s on 16 vCPUs (Intel Xeon).", "r²SCAN single point with band energies, 2 runs (28 atoms, 18 k-points): 17 s (bands at 36 k-points) and 31 s (bands at 61 k-points) on 16 vCPUs (Intel Xeon).", "r²SCAN+SOC single point with band energies (28 atoms, 12 k-points, bands at 12 k-points): 2.2 min on 16 vCPUs (Intel Xeon).", "Together these used 89 vCPU-minutes."]}}